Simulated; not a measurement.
{"formula": "Cu2MgSiSe2S2", "space_group": "C2", "property": "Seebeck coefficient against doping and temperature", "of": {"carriers": "holes"}, "method": {"name": "Boltzmann equation at a constant relaxation time, on r²SCAN's bands with spin–orbit coupling", "program": "The DFT code and BoltzTraP2 26.3.1", "known_error": "In our only tests with gaps over 1 eV in r²SCAN, on three oxides and TiCoSb, whose gaps reach 2.2 eV, it fell short of all 14 measured coefficients, typically by a third."}, "notes": ["BoltzTraP2 interpolated the bands from 400 k-points that symmetry leaves distinct, and misses further points near the edges by about 1 meV.", "Each mass is that of one parabolic band with as many holes and the same conductivity or Seebeck coefficient.", "The values without an axis are for grains of all orientations side by side. In so low a symmetry the axes are the conductivity's principal ones, which are found anew at each doping and temperature.", "While one sign of carrier conducts, the coefficient depends on how the relaxation time changes with energy, and not on its length. The second set of values has scattering in proportion to the density of states, which in doped crystals missed measurements by more, nearly always falling short, and sometimes had the wrong sign.", "Doping only moves the Fermi level in the static crystal's bands, which is crude at 10²¹ per cm³. Phonon drag and polarons are left out, and whether the crystal can be so doped or so heated isn't calculated.", "The remaining notes are on the crystal's structure and ground state.", "r²SCAN puts Cu's and Ag's filled d levels too high, so such a compound's gap is typically 0.6 to 1.1 eV too narrow, and can close."], "caution": "Some of these results are doubtful; see the notes after them.", "values": {"net_doping_per_cm3": [1e+18, 1e+19, 1e+20, 1e+21], "seebeck_coefficient_microvolt_per_K": {"300 K": [592, 396, 213, 103], "600 K": [732, 534, 341, 176], "900 K": [800, 602, 405, 219]}, "seebeck_coefficient_with_scattering_by_density_of_states_microvolt_per_K": {"300 K": [502, 307, 133, 14], "600 K": [620, 422, 230, 75], "900 K": [694, 499, 304, 131]}, "seebeck_coefficient_by_axis_microvolt_per_K": {"best conducting": {"300 K": [594, 398, 216, 112], "600 K": [743, 545, 352, 184], "900 K": [808, 609, 412, 224]}, "second": {"300 K": [601, 405, 222, 107], "600 K": [738, 540, 347, 182], "900 K": [806, 608, 411, 224]}, "third": {"300 K": [580, 383, 199, 85], "600 K": [706, 509, 316, 154], "900 K": [778, 579, 383, 200]}}, "conductivity_over_relaxation_time_1e18_per_ohm_m_s": {"300 K": [0.023, 0.23, 2.2, 19], "600 K": [0.019, 0.19, 1.8, 16], "900 K": [0.015, 0.15, 1.5, 14]}, "conductivity_over_relaxation_time_by_axis_1e18_per_ohm_m_s": {"best conducting": {"300 K": [0.024, 0.24, 2.4, 21], "600 K": [0.021, 0.21, 2.0, 19], "900 K": [0.018, 0.18, 1.8, 17]}, "second": {"300 K": [0.023, 0.23, 2.3, 21], "600 K": [0.021, 0.2, 2.0, 18], "900 K": [0.017, 0.17, 1.7, 16]}, "third": {"300 K": [0.021, 0.21, 2.0, 14], "600 K": [0.015, 0.15, 1.4, 11], "900 K": [0.011, 0.11, 1.1, 9.2]}}, "undoped_seebeck_coefficient_microvolt_per_K": {"900 K": -668}, "undoped_seebeck_coefficient_with_scattering_by_density_of_states_microvolt_per_K": {"900 K": -907}, "undoped_seebeck_coefficient_by_axis_microvolt_per_K": {"best conducting": {"900 K": -640}, "second": {"900 K": -642}, "third": {"900 K": -732}}, "undoped_conductivity_over_relaxation_time_1e18_per_ohm_m_s": {"900 K": 0.00024}, "undoped_conductivity_over_relaxation_time_by_axis_1e18_per_ohm_m_s": {"best conducting": {"900 K": 0.00026}, "second": {"900 K": 0.00025}, "third": {"900 K": 0.00022}}, "undoped_carriers_of_each_sign_per_cm3": {"900 K": 2200000000000000.0}, "fermi_level_below_the_valence_band_top_eV": {"300 K": [-0.1, -0.04, 0.03, 0.14], "600 K": [-0.29, -0.17, -0.04, 0.1], "900 K": [-0.5, -0.33, -0.14, 0.05]}, "conductivity_mass_in_electron_masses": {"300 K": [1.2, 1.2, 1.3, 1.5], "600 K": [1.5, 1.5, 1.5, 1.7], "900 K": [1.8, 1.8, 1.9, 2.0]}, "seebeck_mass_in_electron_masses": {"300 K": [2.2, 2.2, 2.3, 3.7], "600 K": [3.2, 3.2, 3.3, 3.9], "900 K": [3.6, 3.6, 3.6, 3.8]}, "highest_power_factor_over_relaxation_time_1e10_W_per_m_K2_s": {"300 K": 20, "600 K": 50, "900 K": 67}, "doping_at_that_power_factor_per_cm3": {"300 K": 1e+21, "600 K": 1e+21, "900 K": 1e+21}, "seebeck_coefficient_at_that_power_factor_microvolt_per_K": {"300 K": 103, "600 K": 176, "900 K": 219}, "gap_of_these_bands_eV": 1.67}, "structure": {"cell": {"a": 11.84, "b": 5.529, "c": 5.541, "beta": 117.09}, "sites": [["Cu", "4c", 0.2504, 0, 0.2787], ["Mg", "2a", 0, 0.5118, 0], ["Si", "2b", 0, 0.9853, 0.5], ["Se", "4c", 0.1303, 0.2221, 0.8578], ["S", "4c", 0.1239, 0.7693, 0.3985]], "relaxed_in": "r²SCAN", "starting_structure": "a calculated one from the Open Quantum Materials Database"}, "ground_state": {"method": "r²SCAN", "program": "dft", "energy_above_hull_meV_per_atom": 22, "magnetic_order": "none"}, "notes_on_the_results": {"notes": ["The bands have a gap of 1.67 eV, against a gap of 1.68 eV without spin–orbit coupling.", "Within 0.3 eV of their top, the valence bands have maxima at Γ (one valley), at Γ (one valley, 0.02 eV lower), at the zone-boundary point k = (0.5, 0.5, −0.5) (2 valleys, 0.15 eV lower) and at the zone-boundary point k = (0.5, 0.5, −0.5) (2 valleys, 0.23 eV lower). Here k is in the reciprocal axes of the conventional cell. Valleys with a barrier of under 15 meV between them count as one.", "The undoped values hang on the gap, and the coefficient above all on the assumption that electrons and holes have the same relaxation time. At 900 K they hold only for a perfect crystal, since a real one's defects can outnumber so few carriers. At 900 K the coefficient can be tens of μV/K off, since the sums count no state over 18 kT from the Fermi level. At 300 and 600 K the gap is too wide for the sums to give them.", "The highest power factor is sought among the dopings of 10¹⁷ to 10²¹ per cm³ that give the coefficient the carriers' own sign, and leave the Fermi level within 0.5 eV of the gap. At 300, 600 and 900 K it is still rising at one of those limits."]}, "run_times": {"this_property": ["r²SCAN+SOC single point with band energies, 3 runs (8 atoms, 60 k-points): from 18 s (bands at 72 k-points) to 44 s (bands at 264 k-points) on 16 vCPUs (AMD EPYC), summing to 82 s.", "BoltzTraP2, band interpolation and Boltzmann transport (8 atoms, 16 bands, 400 irreducible k-points): 10 s on 4 vCPUs (Intel Xeon).", "BoltzTraP2, band interpolation and search for valleys (8 atoms, 16 bands, 400 irreducible k-points): 4 s on 4 vCPUs (Intel Xeon).", "Together these used 23 vCPU-minutes."]}}